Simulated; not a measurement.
{"formula": "MnPtZn4", "space_group": "Cmmm", "property": "electric field gradients and quadrupole couplings", "method": {"name": "r²SCAN", "program": "dft", "known_error": "These runs use the DFT code's usual PAW data, as the ground state did."}, "notes": ["The gradients are for atoms at rest. Vzz is the tensor's principal value of largest size. A coupling is the size of eQVzz/h, for the isotope's tabulated quadrupole moment Q (Stone, IAEA, INDC(NDS)-0833, 2021). A site's number counts its element's sites in the structure's order.", "Spin–orbit coupling is left out, which can move the gradients at and beside Pt. In our tests it moved some heavy elements' by next to nothing, and Bi's in Bi₂Se₃ by over half.", "We haven't compared a gradient at Pt with measurement, so the known error doesn't cover it.", "The gradients are those of the magnetic state, whose order, uneven filling of the orbitals or slight distortion can give a site a gradient or an asymmetry that the structure's symmetry forbids. Where it makes a site's atoms differ, the largest is given. An NQR line leaves out the hyperfine field of that order, which would split it.", "The remaining notes are on the crystal's structure and ground state.", "r²SCAN can give a metal moments that are too large, or that the real one lacks, and can choose the wrong order."], "caution": "Some of these results are doubtful; see the notes after them.", "values": {"sites": {"Mn": {"Vzz_1e21_V_per_m2": 5.03, "asymmetry": 0.02, "isotope": "55Mn", "quadrupole_coupling_size_MHz": 40.1, "highest_NQR_line_MHz": 12.0}, "Pt": {"Vzz_1e21_V_per_m2": 10.1, "asymmetry": 0.74, "Vzz_axis": "along b"}, "Zn1": {"Vzz_1e21_V_per_m2": -2.06, "asymmetry": 0.21, "isotope": "67Zn", "quadrupole_coupling_size_MHz": 6.09, "highest_NQR_line_MHz": 1.81}, "Zn2": {"Vzz_1e21_V_per_m2": 1.01, "asymmetry": 0.51, "isotope": "67Zn", "quadrupole_coupling_size_MHz": 2.97, "highest_NQR_line_MHz": 0.853}}}, "structure": {"cell": {"a": 3.888, "b": 11.484, "c": 3.817}, "sites": [["Mn", "2a", 0, 0, 0], ["Pt", "2c", 0.5, 0, 0.5], ["Zn", "4i", 0, 0.3315, 0], ["Zn", "4j", 0, 0.1633, 0.5]], "relaxed_in": "r²SCAN", "starting_structure": "a calculated one from the Alexandria database"}, "ground_state": {"method": "r²SCAN", "program": "dft", "energy_above_hull_meV_per_atom": 45, "magnetic_order": "antiferromagnetic"}, "notes_on_the_results": {"notes": ["At Pt, a coarser mesh of k-points changes the gradient by 6%.", "By Löwdin's projections in the DFT code, Pt's d orbitals hold 9.27 electrons, and dxy + dx²−y² − (dxz + dyz)/2 − dz² is +0.01, with z along the axis of Vzz. These counts move charge from anions to cations, so they compare only between sites with like neighbours, and to about 0.03 electron. A positive imbalance makes Vzz more positive, but uneven p orbitals, which aren't counted, often outweigh it.", "The gradient at Pt is what is left of large parts that cancel.", "At Mn, Zn1 and Zn2, a coarser mesh of k-points may change the gradient by up to a quarter, or by 0.04 × 10²¹ V/m² where it is small.", "The remaining notes are on the crystal's structure and ground state.", "In its magnetic order, a distortion strains the crystal by up to 0.3%, which is averaged out in the structure that is given."]}, "run_times": {"this_property": ["r²SCAN single point with electric field gradients (12 atoms, 1,056 k-points, spin-polarised): 2.0 min on 16 vCPUs (Intel Xeon).", "r²SCAN single point with electric field gradients on a coarser k-mesh as a check (12 atoms, 528 k-points, spin-polarised): 69 s on 16 vCPUs (Intel Xeon).", "r²SCAN single point (12 atoms, 640 k-points, spin-polarised): 50 s on 16 vCPUs (Intel Xeon).", "Together these used 65 vCPU-minutes."]}}